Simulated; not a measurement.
{"formula": "AgSnO(AsO4)", "space_group": "C2/c", "property": "core-level shift in X-ray photoemission", "of": {"line": "Sn 3d", "reference": "white tin, in space group 141"}, "method": {"name": "r²SCAN without spin–orbit coupling, with a core electron taken out of one atom in a supercell of 96 atoms, and the valence electrons relaxed (ΔSCF). Our own script subtracts the reference crystal's result", "program": "VASP 6.6.1, with our DFT code and pydefect 0.10.1 for a charged supercell's images", "known_error": "In our tests on 16 lines of oxides with a gap, 11 shifts were 0.4 to 1.5 eV above the measured ones, by 1.1 on average, and the others, which were Ti's and those of the narrow-gap Bi₂O₂Se, were up to 0.8 below them."}, "notes": ["The hole leaves the supercell charged. The screening part includes a correction of +0.47 eV for its periodic images, with the electrons' permittivity of 3.8 to 4.0 that our DFT code gives in r²SCAN.", "Counted from the valence band's top, as the known error's measurements of such crystals are too, a shift tells as much of that top as of the atom's charge. Counted from the Fermi level, as most spectra are, the line would lie higher by up to that top's real distance from the conduction band. The top is r²SCAN's, whose error differs between kinds of state, so a small shift between two crystals with unlike tops may be the functional's.", "A positive shift is a higher binding energy than the reference's. The initial-state part is from the level's depth in the ground state, and the screening part is positive where the hole is screened less well than in the reference. Satellites, vibrations and surfaces are left out.", "The level's depth is from the crystal's own cell, and the screening part from two runs of the supercell with the same settings, with the hole and without. There the hole's atom is a species of its own, and the others may have softer PAW files.", "The reference was calculated at its measured structure.", "The remaining notes are on the crystal's structure and ground state.", "r²SCAN puts Cu's and Ag's filled d levels too high, so such a compound's gap is typically 0.8 to 1.5 eV too narrow, and can close."], "values": {"binding_energy_from_the_valence_band_top_eV": 485.86, "binding_energy_shift_eV": 0.96, "initial_state_part_eV": -0.87, "screening_part_eV": 1.84, "counted_from": "the valence band's top", "reference_counted_from": "the Fermi level"}, "structure": {"cell": {"a": 6.998, "b": 9.05, "c": 7.32, "beta": 114.95}, "sites": [["Ag", "4e", 0, 0.3321, 0.25], ["Sn", "4a", 0, 0, 0], ["As", "4e", 0, 0.6819, 0.25], ["O", "4e", 0, 0.0788, 0.25], ["O", "8f", 0.1032, 0.2114, 0.6235], ["O", "8f", 0.1838, 0.4315, 0.9159]], "relaxed_in": "r²SCAN", "starting_structure": "a calculated one from the Alexandria database"}, "ground_state": {"method": "r²SCAN", "program": "our DFT code", "energy_above_hull_meV_per_atom": 2, "magnetic_order": "none"}, "run_times": {"this_property": ["Our DFT code, r²SCAN DFPT permittivity and Born charges with their ground state (16 atoms, 180 k-points, further k-points of its own for the field's response): 78 s on 16 vCPUs (AMD EPYC).", "pydefect, image-charge correction: 2 s on 4 vCPUs (AMD EPYC).", "Its runs, timed or not, include those on its reference."]}}